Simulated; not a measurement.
{"formula": "YSF", "space_group": "P4/nmm", "property": "point defect", "of": {"defect": "interstitial H"}, "method": {"name": "r²SCAN supercell at one k-point, searched from several starting structures in PBEsol, corrected for its size, and set against HSE06's band edges", "program": "VASP 6.6.1, with our DFT code for the band edges and the permittivity, and pydefect 0.10.1 for the correction", "known_error": "Hydrogen's levels were 0.07 eV from measured ones on average in eight semiconductors; formation energies were 0.5 eV off for Schottky and Frenkel pairs, nearly all in halides, and a like calculation of neutral oxygen vacancies was 0.8 eV off."}, "notes": ["Charges from +1 to −1 were calculated, in a supercell of 48 atoms whose images lie 10.2 Å apart. There, at one mean-value k-point, away from Γ, VASP relaxed eleven defect structures with PBEsol, and then, with r²SCAN, the best at each charge that the defect held. A relaxation stops, often at its first step in the second functional, once it is predicted to gain under 4 meV more in the first or 8 meV in the second, and that gain is counted. One that runs out of steps may have up to 50 meV left. The size correction (after Kumagai and Oba) uses a static permittivity of 14.4 to 16.1 by axis.", "H₂ is taken as no richer than at 1000 K and 1 bar, and all else is at 0 K. Steam and hydrogen's other gaseous compounds are counted only as solids at 0 K, so in a crystal that hydrogen reduces easily the true formation energy is higher.", "Only its likeliest places were calculated, so a lower one may have been missed. Only the nearest neighbours are listed, so longer bonds may be left out.", "The remaining notes are on the crystal's structure and ground state.", "The gap in r²SCAN is typically 20 to 30% too narrow, by our tests."], "caution": "The crystal's structure or ground state is in some doubt; see the notes after the results.", "values": {"host_band_gap_eV": 2.28, "stable_charges": [1, 0], "transition_levels": [{"charges": "+1/0", "above_valence_band_eV": 2.26, "below_conduction_band_eV": 0.02, "kind": "shallow donor"}], "formation_energy_with_fermi_level_at_valence_band_top_eV": {"+1": 0.18, "0": 2.44, "-1": 5.07}, "formation_energy_with_fermi_level_in_mid_gap_eV": 1.32, "growth_for_these_energies": {"favours_the_defect": "most", "chemical_potentials_from_elements_at_0_K_eV": {"H": -0.71}, "in_equilibrium_with": ["H₂ gas at 1000 K and 1 bar"]}}, "structure": {"origin_choice": 2, "cell": {"a": 3.777, "c": 6.822}, "sites": [["Y", "2c", 0.25, 0.25, 0.227], ["S", "2c", 0.25, 0.25, 0.6457], ["F", "2a", 0.75, 0.25, 0]], "relaxed_in": "r²SCAN", "starting_structure": "a calculated one from the Materials Project"}, "ground_state": {"method": "r²SCAN", "program": "our DFT code", "energy_above_hull_meV_per_atom": 0, "magnetic_order": "none"}, "notes_on_the_results": {"notes": ["Aligned by the mean electrostatic potential, HSE06's valence-band top lies 0.38 eV below r²SCAN's, and its conduction-band bottom 0.12 eV above r²SCAN's, whose gap is 1.78 eV with the supercell's settings. Unless it is said below, a deep level stays put while those edges move, so its depth changes by that edge's shift.", "The level (+1/0) is shallow: no deeper state of its electron was found by a search that began in PBEsol, and a hydrogen-like model with a calculated band mass of 0.41 free-electron masses binds it by roughly 0.023 eV. No negative state was found to be stable in the gap (though the crossing (+1/−1) lies only 0.16 eV inside the conduction band).", "At a charge of +1, it has 2 S at 1.53 to 1.63 Å.", "At a charge of −1 it or the atoms near it can rearrange, but the best such structure that was found misses being stable by 0.35 eV where it comes nearest: it has 2 Y at 1.94 Å and 2 S at 2.17 Å.", "The remaining notes are on the crystal's structure and ground state.", "Only estimates put some other structures of this formula higher, so one may still be lower. They rest partly on a stored DFT result in our DFT code's r²SCAN, and partly on a structure that a learned potential relaxed, and DFT didn't."]}, "run_times": {"this_property": ["Our DFT code, r²SCAN single point (6 atoms, 100 k-points): 4 s on 4 vCPUs (AMD EPYC).", "Our DFT code, HSE06 single point (6 atoms, 108 k-points): 10 s on 16 vCPUs (AMD EPYC).", "Our DFT code, r²SCAN single point with band energies (6 atoms, 216 k-points, bands at 4 k-points): 6 s on 4 vCPUs (AMD EPYC).", "Our DFT code, r²SCAN DFPT Γ-point phonons, permittivity and Born charges with their ground state (6 atoms, 150 k-points, further k-points of its own for the field's response): 30 s on 4 vCPUs (AMD EPYC).", "pydefect, finite-size charge corrections, 11 runs: 2 to 3 s each on 4 vCPUs (AMD EPYC), summing to 24 s.", "Its runs, timed or not, include those on the perfect crystal, and any on an element, but not those behind its hull of competing phases."]}}